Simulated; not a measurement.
{"formula": "K4UNp3S8", "space_group": "R-3m", "property": "plasma frequency and Fermi velocity", "method": {"name": "r²SCAN+rVV10", "program": "The DFT code and BoltzTraP2 26.3.1", "known_error": "In our tests on 28 metals, its plasma frequencies missed the measured ones by 13% in the median and were mostly too high, most of all in the magnets Fe and FeSn, at 1.7 and 2.6 times the measured."}, "notes": ["BoltzTraP2 interpolated the bands from 1024 irreducible k-points. The sums over the Fermi surface are at 300 K, without spin–orbit coupling. The plasma frequency is Drude's, unscreened. All electrons are taken to have one mean free path λ, which isn't calculated. Correlations that make electrons heavier are left out.", "In reality an actinide's 5f bands are much changed by spin–orbit coupling and by correlation, which are left out, so these figures are only a rough guide wherever those bands reach the Fermi level.", "These are the figures of the magnetic order that is given, and can change much with that order.", "The remaining notes are on the crystal's structure and ground state.", "A partly filled 5f shell has several states in r²SCAN, and a calculation can end in one that is up to 0.1 eV per atom above the lowest, with another gap and another ranking of the magnetic orders.", "The ground state's moments on uranium and neptunium are the spins alone, without the orbital moments that spin–orbit coupling brings. The real moments on uranium and neptunium, and their order, may be quite different, or they may vanish.", "r²SCAN puts the filled 5f levels of uranium and neptunium too high and the empty ones too low, which can close a gap, and then makes its magnetic order unreliable.", "r²SCAN+rVV10 can give a metal moments that are too large, or that the real one lacks, and can choose the wrong order."], "caution": "Some of these results are doubtful; see the notes after them.", "values": {"plasma_frequency_eV": 0.3, "rms_fermi_velocity_1e5_m_per_s": 1.73, "resistivity_times_mean_free_path_1e-16_ohm_m2": null, "lowest_plasma_frequency_eV": 0.17, "highest_plasma_frequency_eV": 0.34, "resistivity_times_mean_free_path_along_best_axis_1e-16_ohm_m2": 851, "resistivity_times_mean_free_path_along_worst_axis_1e-16_ohm_m2": null, "spin_polarisation_of_current_percent": 100}, "structure": {"cell": {"a": 8.268, "c": 21.873}, "sites": [["K", "3a", 0, 0, 0], ["K", "9e", 0.5, 0, 0], ["U", "3b", 0, 0, 0.5], ["Np", "9d", 0.5, 0, 0.5], ["S", "6c", 0, 0, 0.2362], ["S", "18h", 0.1663, 0.8337, 0.5698]], "relaxed_in": "r²SCAN+rVV10", "starting_structure": "a calculated one from the Alexandria database"}, "ground_state": {"method": "r²SCAN+rVV10", "program": "dft", "energy_above_hull_meV_per_atom": 0, "magnetic_order": "ferromagnetic", "kind_of_order_is_decided_in_this_method": false}, "notes_on_the_results": {"notes": ["The plasma frequency is 0.34 eV in the ab plane and 0.17 along c, with a root mean square of 0.30.", "The resistivity times λ is 851 × 10⁻¹⁶ Ω m² in the ab plane and 3600 along c, with a harmonic mean of 1100. A product of over 999 isn't given as a value, since it is only rough, and the k-mesh's noise can make it far too low.", "The mean plasma frequency is 0.30 eV for the majority spin and 0.00 eV for the minority spin, which add in squares. In these sums the two spins have 0.03 and 0.00 states per eV and atom. With one relaxation time, the current's spin polarisation is 100%, in favour of the majority spin.", "A plasma frequency under 0.2 eV may be mostly the k-mesh's noise.", "In this method it has few carriers, whose number rests on a slight overlap of the bands, so these figures are only rough.", "The remaining notes are on the crystal's structure and ground state.", "The magnetic order is undecided, since the lowest states are too close to rank with confidence.", "The ground state's bands, in r²SCAN+rVV10, touch or overlap only slightly, and that functional can close a real gap."]}, "run_times": {"this_property": ["r²SCAN+rVV10 single point with band energies, 11 runs (16 atoms, 8×8×8 k-mesh, spin-polarised): from 3.4 min (bands at 320 k-points) to 9.1 min (bands at 341 k-points) on 16 vCPUs, summing to 69 min.", "BoltzTraP2, band interpolation and Boltzmann transport, 5 runs (16 atoms, 9 bands): from 2 s (146 irreducible k-points) to 8 s (1,024 irreducible k-points) on 4 vCPUs (Intel Xeon), summing to 19 s.", "Together these used 19 vCPU-hours."]}}